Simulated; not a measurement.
{"formula": "Mg3BN3", "space_group": "P6_3/mmc", "property": "point defect", "of": {"defect": "interstitial B"}, "method": {"name": "DD-RSH-CAM supercell at one k-point, with the atoms held where r²SCAN left them after a search in PBEsol, and corrected for its size", "program": "VASP 6.6.1, with our DFT code for the band gap and the permittivities, and pydefect 0.10.1 for the correction", "known_error": "This sort of defect wasn't checked systematically, but donors' levels deeper than 0.1 eV were 0.4 eV from measured ones on average, and anion vacancies' 0.2 eV."}, "notes": ["Charges from +3 to +1 were calculated, in a supercell of 126 atoms whose images lie 10.6 Å apart. There, at one mean-value k-point, away from Γ, VASP relaxed six defect structures with PBEsol, and then, with r²SCAN, the best at each charge that the defect held. A relaxation stops, often at its first step in the second functional, once it is predicted to gain under 4 meV more in the first or 8 meV in the second, and that gain is counted. One that runs out of steps may have up to 50 meV left. The size correction (after Kumagai and Oba) uses a static permittivity of 6.3 to 13.6 by axis.", "Each charge's spin was chosen in PBEsol, at a k-point that splits degenerate levels, so a higher one may be the true one. Only its likeliest places were calculated, so a lower one may have been missed. Only the nearest neighbours are listed, so longer bonds may be left out.", "The remaining notes are on the crystal's structure and ground state.", "The gap in r²SCAN is typically 20 to 30% too narrow, by our tests."], "caution": "Some of these results are doubtful; see the notes after them.", "structure": {"cell": {"a": 3.535, "c": 16.006}, "sites": [["Mg", "2b", 0, 0, 0.25], ["Mg", "4f", "1/3", "2/3", 0.1227], ["B", "2a", 0, 0, 0], ["N", "2c", "1/3", "2/3", 0.25], ["N", "4e", 0, 0, 0.0837]], "relaxed_in": "r²SCAN", "starting_structure": "a measured one from the Crystallography Open Database"}, "values": {"host_band_gap_eV": 3.54, "stable_charges": null, "transition_levels": [{"charges": "+3/+2", "above_valence_band_eV": null, "below_conduction_band_eV": null}, {"charges": "+2/+1", "above_valence_band_eV": null, "below_conduction_band_eV": null}, {"charges": "+1/0", "above_valence_band_eV": null, "below_conduction_band_eV": null}]}, "ground_state": {"method": "r²SCAN", "program": "our DFT code", "energy_above_hull_meV_per_atom": 16, "magnetic_order": "none"}, "notes_on_the_results": {"notes": ["VASP then ran DD-RSH-CAM on three of the defect's structures and on the perfect cell, with the atoms held. Those are the states that were stable in r²SCAN or might become so, and the hybrid hasn't tested any other charge. The valence-band top is the perfect cell's highest level, moved by r²SCAN's step from its k-point to the true top, and the gap of 3.5 eV is DD-RSH-CAM's by our DFT code. DD-RSH-CAM's share of exact exchange falls from 100% at short range to 26% at long range, which is the inverse of the crystal's electronic permittivity, and is half way between at 0.4 Å.", "A carrier that is widely spread in r²SCAN isn't shown to be localised in the hybrid. In so small a cell its exchange with itself and the size correction then make its level too deep, so that isn't settled.", "As the Fermi level rises through the gap, the defect's charge seems to go from +3 to +2, then +1, then 0. (+3/+2) isn't settled, and came out 2.71 eV above the valence-band top and 0.84 eV below the conduction-band bottom. (+2/+1) isn't settled: at a charge of +1, a further electron may well be held like the one before it, but this method can't show by how much. (+1/0) isn't settled: at a charge of +1, a further electron may well be held like the one before it, but this method can't show by how much. It isn't known whether the defect can turn negative.", "Counting from the valence-band top, the study from r²SCAN's energies, in HSE06's gap of 2.5 eV, has (+3/+2) not settled; (+2/+1) not settled; (+1/0) not settled. Not all of that study's levels are settled.", "At a charge of +3, it has 3 N at 1.53 Å. At a charge of +2, with one unpaired electron, it has 3 N at 1.53 Å.", "Not every starting structure settled in the search for a distortion that traps an electron at a charge of +3, so a lower state at a charge of +2 may have been missed.", "These further numbers aren't settled. By DD-RSH-CAM's own states, at +3, +2 and +1, (+2/+1) lies 0.42 eV inside the conduction band.", "The remaining notes are on the crystal's structure and ground state.", "Only estimates put some other structures of this formula higher, so one may still be lower. They rest partly on a stored DFT result in our DFT code's r²SCAN+rVV10, shifted by a fit to the scale of our DFT code's r²SCAN, and partly on a structure that a learned potential relaxed, and DFT didn't."]}, "run_times": {"this_property": ["Our DFT code, r²SCAN DFPT permittivity and Born charges with their ground state (14 atoms, 128 k-points, further k-points of its own for the field's response): 10 s on 16 vCPUs (AMD EPYC).", "Our DFT code, RPA@r²SCAN dielectric matrix at one q-point with its ground state (14 atoms, 9 k-points, 723 empty bands, 150 eV screening cutoff): 11 s on 16 vCPUs (AMD EPYC).", "Our DFT code, DD-RSH-CAM single point (14 atoms, 98 k-points): 20 s on 16 vCPUs (AMD EPYC).", "Our DFT code, r²SCAN single point (14 atoms, 98 k-points): 6 s on 4 vCPUs (AMD EPYC).", "Our DFT code, HSE06 single point (14 atoms, 98 k-points): 17 s on 16 vCPUs (AMD EPYC).", "Our DFT code, r²SCAN single point with band energies (14 atoms, 128 k-points, bands at 4 k-points): 8 s on 4 vCPUs (AMD EPYC).", "Our DFT code, r²SCAN DFPT Γ-point phonons, permittivity and Born charges with their ground state (14 atoms, 128 k-points, further k-points of its own for the field's response): 18 s on 16 vCPUs (AMD EPYC).", "pydefect, finite-size charge corrections, 14 runs: 2 to 18 s each on 4 vCPUs (AMD EPYC), summing to 64 s.", "Its runs, timed or not, include those on the perfect crystal, and the semilocal search for the defect's structures."]}}